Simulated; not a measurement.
{"material": "amorphous SiO₂/largely crystalline HfO₂ with an oxide layer of 75% Ta and 25% Ce", "family": "dipole layers between amorphous silica and largely crystalline hafnia", "design": {"dopant": "Ce", "codopant": "Ta", "share": 75}, "added_cations_1e14_per_cm2": {"Ce": 1.81, "Ta": 5.44}, "method": "Learned potentials made this structure. NEP89 quenched the two films, and PET-MAD relaxed them, and then, with every mass set to 25 u, melted the middle of the stack at 5000 K, held it at 3200 K for 4.5 ps, cooled it to 1400 K in 9 ps and then to 100 K, and relaxed it. r²SCAN at 500 eV (PAW, Γ point, dipole correction) then relaxed it for up to 12 steps, towards 0.12 eV/Å. Atoms tagged 0 stayed where the potentials put them, and those tagged 2 moved as one body. The undoped stacks' and crystalline oxides' values were calculated beforehand in the DFT code, with the same PAW files. A threshold shift is the vacuum step of a blank, which is the same stack with a layer of HfO₂, less this stack's.", "check_against_measurements": "This method missed its check: for six elements, differences between mean shifts were 0.32 V off, where 0.25 was allowed and predicting no change gives 0.44. That supports a large change's direction, and not its size. The other quantities are unchecked. No measured shift was compared for Ce.", "limits": "There is no silicon channel, gate metal or fixed charge, and the layer was put at the interface by hand. The potentials have no explicit long-range electrostatics. PET-MAD's energies favour large dipoles more than r²SCAN's do, so it probably exaggerates differences between layers. The slab's free faces can set its gap. The melt's height is fixed by an assumed volume for each oxide, which the added thickness mostly repeats.", "note": "This is one small glass. Its step scatters from glass to glass by 0.6 to 1.2 V, depending on the layer, so only the mean of many is a prediction. A state's shares are as the DFT code divides it among the atoms, and another division would give other shares.", "zero_of_the_shifts": "The blank only adds HfO₂ to HfO₂, which should shift nothing, yet its vacuum step lies 0.26 ± 0.05 V from that of the stack with no layer, for an unknown cause. So the zero of these shifts is unsure by about that much, and those from the blank were mostly more negative than the measured ones.", "threshold_shift_of_all_cells_V": {"mean": -0.377, "standard_error": 0.063, "cells": 125, "mean_from_the_stack_with_no_layer": -0.113}, "r2SCAN": {"vacuum_step_hafnia_less_silica_eV": -0.839, "slab_gap_eV": 1.781, "highest_filled_state_shares": {"Si": 0.0, "O": 0.95, "Hf": 0.04, "Ta": 0.0, "Ce": 0.0}, "lowest_empty_state_shares": {"Si": 0.0, "O": 0.03, "Hf": 0.0, "Ta": 0.0, "Ce": 0.96}, "threshold_shift_V": -0.122, "largest_force_left_eV_per_angstrom": 0.118, "dopants": {"Ce": {"effective_coordination_number": 4.3, "oxygen_bond_angstrom": 2.166, "share_of_its_oxygens_on_Si": 0.22, "share_of_its_oxygens_on_Hf": 0.78}, "Ta": {"effective_coordination_number": 5.03, "oxygen_bond_angstrom": 1.945, "share_of_its_oxygens_on_Si": 0.08, "share_of_its_oxygens_on_Hf": 0.81}}, "Si_O_Si_bridges": 45, "oxygens_on_one_Si": 6, "O_O_bonds": 0}, "structure_from_the_learned_potentials": {"cell_angstrom": [10.5, 10.5, 30.0], "elements": "Si O Si O O Si Si O Si O O O O Si O Si O O O O Si O Si O O Si Si Si O O O O Si O O Si O O O Si O O O Si O Si O O O O O O O Si Si O O O O O O O Si Si Si O Si O O Si O O Hf Hf Hf Hf Hf O O O Hf Hf O Hf Hf O O O O O O Hf O O O O O O Hf Hf O Hf O O O O O O Hf O O O Hf O Hf O Hf Hf O O O O O Hf O Hf O O O O O Hf Hf O Hf Hf O O O O O O O O Ta O O O O O O O O O Ce O O O O O Ta O O O Ce Ta Ta O Ta Ta O", "tags": "111100101001000000000101111000010101001010100010101100110001111111110011222122222111221121121212111112121112121222121121221212121221122121112122111111111111111111111111111", "positions_angstrom": [[6.974, 4.751, 9.221], [4.642, 2.632, 12.019], [1.025, 1.627, 11.364], [0.371, 8.362, 12.941], [0.617, 8.298, 5.9], [5.634, 7.336, 8.58], [4.521, 6.73, 13.094], [6.863, 6.361, 9.03], [9.737, 8.414, 11.761], [8.092, 10.269, 7.976], [0.619, 5.64, 6.035], [4.966, 8.081, 9.847], [3.835, 1.949, 5.409], [0.667, 4.243, 6.865], [4.625, 6.351, 7.754], [8.202, 0.136, 6.381], [4.425, 3.103, 7.651], [7.179, 9.641, 5.57], [0.771, 4.534, 8.464], [8.822, 2.155, 8.61], [4.677, 1.736, 8.489], [1.218, 3.186, 11.058], [8.435, 2.931, 7.243], [2.548, 9.136, 10.062], [5.694, 4.12, 10.025], [1.165, 4.606, 11.835], [3.874, 1.359, 11.356], [1.352, 7.004, 6.496], [7.817, 1.752, 6.258], [5.42, 7.312, 5.408], [9.778, 3.491, 6.543], [10.465, 8.843, 10.38], [3.579, 0.453, 6.052], [7.799, 1.235, 13.262], [2.006, 3.444, 6.433], [3.977, 8.886, 10.857], [9.753, 10.49, 5.901], [1.272, 7.04, 8.129], [3.94, 7.965, 12.185], [5.799, 8.831, 5.974], [4.542, 10.363, 11.325], [2.869, 7.014, 5.947], [2.416, 1.17, 12.086], [7.788, 0.97, 9.024], [6.238, 1.427, 8.813], [0.658, 9.84, 6.397], [8.131, 4.628, 10.352], [2.009, 0.063, 5.843], [9.882, 6.311, 9.637], [0.725, 9.852, 8.006], [8.014, 0.746, 10.589], [8.718, 9.524, 12.291], [3.978, 0.544, 7.63], [3.627, 3.347, 6.255], [9.139, 5.731, 10.933], [0.912, 0.764, 10.02], [5.976, 8.555, 7.567], [4.214, 4.76, 5.656], [7.401, 4.099, 7.766], [3.229, 9.102, 17.965], [8.776, 7.101, 11.711], [3.759, 1.808, 9.808], [5.383, 4.052, 11.658], [0.884, 5.93, 9.247], [8.653, 0.598, 12.068], [1.78, 4.565, 13.294], [1.093, 9.72, 9.583], [10.029, 4.869, 12.004], [4.566, 9.791, 5.491], [4.319, 6.324, 6.151], [10.112, 1.394, 12.172], [1.668, 5.699, 10.673], [6.824, 4.432, 23.06], [9.411, 2.678, 24.159], [4.161, 9.681, 24.152], [0.077, 5.87, 20.45], [9.413, 9.678, 24.156], [8.264, 0.932, 24.584], [5.414, 6.179, 22.576], [2.693, 6.18, 22.771], [1.577, 4.431, 23.063], [3.507, 5.212, 18.176], [8.87, 1.322, 17.592], [7.426, 0.62, 19.032], [9.41, 6.177, 24.158], [5.455, 4.434, 24.535], [8.753, 7.604, 14.995], [3.633, 3.636, 19.574], [0.204, 7.933, 24.525], [0.754, 2.622, 18.794], [5.42, 7.961, 16.614], [1.577, 7.932, 23.055], [3.251, 1.376, 17.942], [8.263, 4.431, 24.587], [9.215, 1.076, 20.3], [0.204, 4.427, 24.533], [3.958, 1.304, 20.594], [8.89, 4.3, 17.572], [1.944, 10.495, 17.081], [10.232, 2.736, 20.578], [1.322, 1.021, 20.83], [6.826, 7.926, 23.057], [8.852, 6.485, 19.614], [2.69, 2.683, 22.775], [5.859, 9.759, 19.12], [1.552, 9.076, 15.757], [6.719, 2.603, 15.252], [0.166, 2.673, 22.577], [5.509, 2.71, 20.529], [7.945, 6.177, 22.765], [0.801, 7.931, 20.453], [5.411, 2.689, 22.575], [6.827, 0.931, 23.057], [2.69, 9.682, 22.763], [8.352, 7.944, 18.265], [5.453, 0.933, 24.524], [7.862, 0.649, 15.676], [10.424, 9.896, 20.387], [8.264, 7.924, 24.584], [6.502, 7.139, 19.054], [7.94, 2.683, 22.77], [3.014, 7.935, 24.582], [6.701, 9.717, 14.672], [4.161, 2.683, 24.161], [10.216, 7.419, 17.445], [1.575, 0.931, 23.057], [7.743, 6.452, 16.94], [3.014, 0.93, 24.582], [3.749, 6.996, 19.183], [0.163, 9.682, 22.571], [5.454, 7.932, 24.528], [2.174, 5.31, 15.188], [7.394, 5.037, 19.061], [3.013, 4.434, 24.592], [4.162, 6.182, 24.161], [1.677, 7.668, 18.308], [5.413, 9.677, 22.568], [2.535, 6.516, 16.883], [9.589, 10.095, 15.068], [8.627, 9.354, 19.669], [0.17, 6.176, 22.578], [6.512, 4.455, 20.844], [0.204, 0.926, 24.531], [7.937, 9.678, 22.775], [0.003, 8.518, 14.793], [0.49, 6.556, 15.1], [0.8, 9.824, 18.536], [6.335, 0.898, 17.121], [0.455, 4.359, 16.24], [1.194, 4.235, 21.028], [7.811, 9.305, 16.916], [3.4, 4.106, 16.437], [8.572, 5.058, 14.763], [3.497, 6.424, 14.273], [8.322, 3.357, 13.61], [5.52, 4.833, 18.004], [6.733, 4.059, 12.526], [6.701, 2.7, 18.864], [6.689, 1.138, 20.9], [9.265, 2.31, 15.304], [9.465, 5.778, 16.205], [9.104, 4.252, 20.284], [4.625, 5.422, 12.094], [1.439, 5.764, 19.001], [5.457, 2.799, 16.838], [10.153, 2.676, 16.965], [2.633, 2.016, 19.574], [1.066, 1.597, 16.352], [5.032, 8.272, 18.426], [6.849, 8.033, 15.306], [5.939, 7.129, 13.869]]}, "structure_after_r2SCAN": {"cell_angstrom": [10.5, 10.5, 30.0], "elements": "Si O Si O O Si Si O Si O O O O Si O Si O O O O Si O Si O O Si Si Si O O O O Si O O Si O O O Si O O O Si O Si O O O O O O O Si Si O O O O O O O Si Si Si O Si O O Si O O Hf Hf Hf Hf Hf O O O Hf Hf O Hf Hf O O O O O O Hf O O O O O O Hf Hf O Hf O O O O O O Hf O O O Hf O Hf O Hf Hf O O O O O Hf O Hf O O O O O Hf Hf O Hf Hf O O O O O O O O Ta O O O O O O O O O Ce O O O O O Ta O O O Ce Ta Ta O Ta Ta O", "tags": "111100101001000000000101111000010101001010100010101100110001111111110011222122222111221121121212111112121112121222121121221212121221122121112122111111111111111111111111111", "positions_angstrom": [[6.965, 4.748, 9.215], [4.62, 2.657, 12.016], [1.018, 1.639, 11.358], [0.359, 8.363, 12.852], [0.617, 8.298, 5.9], [5.634, 7.336, 8.58], [4.501, 6.751, 13.052], [6.863, 6.361, 9.03], [9.7, 8.422, 11.705], [8.092, 10.269, 7.976], [0.619, 5.64, 6.035], [4.954, 8.087, 9.837], [3.835, 1.949, 5.409], [0.667, 4.243, 6.865], [4.625, 6.351, 7.754], [8.202, 0.136, 6.381], [4.425, 3.103, 7.651], [7.179, 9.641, 5.57], [0.771, 4.534, 8.464], [8.822, 2.155, 8.61], [4.677, 1.736, 8.489], [1.184, 3.198, 11.04], [8.435, 2.931, 7.243], [2.526, 9.139, 10.059], [5.682, 4.124, 10.008], [1.15, 4.622, 11.806], [3.865, 1.375, 11.348], [1.352, 7.004, 6.496], [7.817, 1.752, 6.258], [5.42, 7.312, 5.408], [9.778, 3.491, 6.543], [10.415, 8.856, 10.323], [3.579, 0.453, 6.052], [7.773, 1.27, 13.209], [2.006, 3.444, 6.433], [3.96, 8.9, 10.84], [9.753, 10.49, 5.901], [1.272, 7.04, 8.129], [3.898, 7.988, 12.167], [5.799, 8.831, 5.974], [4.529, 10.378, 11.304], [2.869, 7.014, 5.947], [2.409, 1.196, 12.086], [7.788, 0.97, 9.024], [6.238, 1.427, 8.813], [0.658, 9.84, 6.397], [8.135, 4.608, 10.329], [2.009, 0.063, 5.843], [9.866, 6.307, 9.598], [0.725, 9.852, 8.006], [8.014, 0.75, 10.581], [8.687, 9.523, 12.263], [3.978, 0.544, 7.63], [3.627, 3.347, 6.255], [9.114, 5.744, 10.894], [0.91, 0.77, 10.02], [5.976, 8.555, 7.567], [4.214, 4.76, 5.656], [7.401, 4.099, 7.766], [3.191, 9.185, 17.845], [8.726, 7.117, 11.643], [3.753, 1.825, 9.803], [5.362, 4.077, 11.64], [0.875, 5.933, 9.235], [8.646, 0.597, 12.057], [1.756, 4.567, 13.262], [1.077, 9.726, 9.578], [10.019, 4.908, 11.971], [4.566, 9.791, 5.491], [4.319, 6.324, 6.151], [10.106, 1.394, 12.165], [1.658, 5.715, 10.658], [6.664, 4.542, 22.96], [9.251, 2.789, 24.059], [4.001, 9.791, 24.052], [-0.007, 5.983, 20.352], [9.253, 9.788, 24.056], [8.104, 1.042, 24.484], [5.255, 6.29, 22.476], [2.533, 6.291, 22.671], [1.417, 4.542, 22.963], [3.45, 5.298, 18.104], [8.799, 1.402, 17.487], [7.349, 0.724, 18.95], [9.25, 6.288, 24.058], [5.295, 4.544, 24.435], [8.731, 7.663, 14.879], [3.545, 3.716, 19.48], [0.044, 8.044, 24.425], [0.659, 2.717, 18.683], [5.359, 8.043, 16.491], [1.417, 8.042, 22.955], [3.155, 1.462, 17.857], [8.103, 4.542, 24.487], [9.123, 1.179, 20.189], [0.044, 4.537, 24.433], [3.863, 1.385, 20.499], [8.823, 4.393, 17.456], [1.899, 10.571, 16.964], [10.122, 2.846, 20.475], [1.208, 1.131, 20.732], [6.666, 8.037, 22.957], [8.78, 6.58, 19.503], [2.53, 2.794, 22.675], [5.822, 9.829, 19.012], [1.504, 9.1, 15.697], [6.685, 2.659, 15.143], [0.006, 2.784, 22.477], [5.402, 2.805, 20.43], [7.785, 6.288, 22.665], [0.711, 8.038, 20.378], [5.251, 2.8, 22.476], [6.667, 1.042, 22.957], [2.53, 9.792, 22.664], [8.286, 8.026, 18.153], [5.293, 1.043, 24.424], [7.801, 0.71, 15.558], [10.345, 9.997, 20.275], [8.104, 8.034, 24.484], [6.445, 7.206, 18.921], [7.78, 2.793, 22.67], [2.854, 8.045, 24.482], [6.656, 9.77, 14.555], [4.001, 2.793, 24.061], [10.155, 7.492, 17.337], [1.415, 1.041, 22.957], [7.676, 6.554, 16.797], [2.854, 1.04, 24.483], [3.704, 7.088, 19.081], [0.003, 9.793, 22.471], [5.295, 8.042, 24.428], [2.127, 5.356, 15.142], [7.312, 5.133, 18.982], [2.853, 4.545, 24.492], [4.002, 6.292, 24.061], [1.624, 7.765, 18.204], [5.253, 9.787, 22.468], [2.475, 6.584, 16.803], [9.555, 10.16, 14.945], [8.571, 9.455, 19.527], [0.01, 6.287, 22.478], [6.393, 4.555, 20.737], [0.044, 1.037, 24.431], [7.777, 9.789, 22.675], [-0.032, 8.578, 14.701], [0.45, 6.607, 15.004], [0.763, 9.919, 18.439], [6.271, 0.974, 17.007], [0.394, 4.419, 16.136], [1.079, 4.329, 20.922], [7.761, 9.367, 16.776], [3.342, 4.16, 16.378], [8.517, 5.122, 14.649], [3.488, 6.42, 14.23], [8.367, 3.404, 13.507], [5.45, 4.909, 17.898], [6.713, 4.096, 12.492], [6.593, 2.776, 18.76], [6.581, 1.242, 20.801], [9.223, 2.364, 15.208], [9.407, 5.852, 16.088], [8.991, 4.348, 20.177], [4.598, 5.449, 12.042], [1.382, 5.879, 18.933], [5.407, 2.885, 16.702], [10.097, 2.745, 16.887], [2.54, 2.098, 19.485], [1.0, 1.665, 16.251], [4.975, 8.358, 18.302], [6.821, 8.092, 15.221], [5.924, 7.154, 13.791]]}, "run_times": ["melt and quench of 2 cells with the learned potential PET-MAD, 64 runs (171 atoms): 2,213 to 5,624 s each on 4 vCPUs (AMD EPYC, Intel Xeon).", "r²SCAN relaxation, 128 runs (171 atoms): 453 to 12,162 s each on 16 vCPUs (AMD EPYC, Intel Xeon).", "HSE06 single point, 4 runs (171 atoms): 829 to 1,451 s each on 16 vCPUs (Intel Xeon)."]}